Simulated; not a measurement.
{"formula": "ScOs2", "space_group": "P6_3/mmc", "property": "relaxed structure and ground state", "method": {"name": "revPBE+D3", "program": "dft", "in_general": "The crystal is relaxed with density functional theory in a plane-wave PAW code, using revPBE+D3, with spin. That is revPBE, a GGA functional, with the D3(BJ) correction for dispersion forces. DFT starts from a learned potential's guess (PET-MAD or PET-OMat) where that lies near the starting structure, and from the starting structure too where the guess goes far. A few collinear magnetic orders are tried wherever a moment survives, and the relaxation keeps the starting symmetry unless such an order lowers it. All this is at 0 K, for perfectly ordered crystals, without zero-point energy, spin–orbit coupling or a Hubbard U."}, "structure": {"cell": {"a": 5.161, "c": 8.441}, "sites": [["Sc", "4f", "1/3", "2/3", 0.0668], ["Os", "2a", 0, 0, 0], ["Os", "6h", 0.8267, 0.6534, 0.25]], "relaxed_in": "revPBE+D3", "starting_structure": "a calculated one from the Materials Project", "before_relaxation": {"space_group": "P6_3/mmc", "cell": {"a": 5.177, "c": 8.597}, "sites": [["Sc", "4f", "1/3", "2/3", 0.067], ["Os", "2a", 0, 0, 0], ["Os", "6h", 0.8272, 0.6544, 0.25]]}}, "values": {"volume_Å3_per_atom": 16.23, "density_g_per_cm3": 14.51, "formation_energy_eV_per_atom": -0.36, "band_gap_eV": 0.0, "magnetic_order": "none"}, "notes_on_the_results": {"notes": ["Relaxed ScOs₂: space group P6_3/mmc, 12 atoms in the primitive cell, 16.23 Å³ per atom, 14.51 g/cm³", "Neighbours: Sc has 12 Os (6 at 3.01 and 6 at 3.03 Å) and 4 Sc (1 at 3.09 and 3 at 3.19 Å). Os1 has 6 Os at 2.62 Å and 6 Sc at 3.03 Å [icosahedron]. Os2 has 6 Os (2 at 2.48, 2 at 2.62 and 2 at 2.68 Å) and 6 Sc (4 at 3.01 and 2 at 3.03 Å) [icosahedron].", "Formation energy: −0.360 eV per atom, from hcp Sc (space group P6_3/mmc) and hcp Os (space group P6_3/mmc).", "Magnetism: no moments. No lower state came from starting with parallel or opposed spins.", "Band gap (revPBE+D3): none, so it is a metal. The density of states at the Fermi level, averaged over about 0.1 eV, is 0.91 per eV per atom."]}, "run_times": {"this_calculation": ["revPBE+D3 single point, 14 runs (12 atoms): from 5 s (245 k-points, light settings) to 20 s (245 k-points, spin-polarised, light settings) on 4 vCPUs (AMD EPYC), summing to 2.4 min.", "revPBE+D3 single point, 4 runs (spin-polarised, light settings): from 6 s (12 atoms, 245 k-points) to 15 s (24 atoms, 120 k-points) on 16 vCPUs (AMD EPYC), summing to 48 s.", "revPBE+D3 relaxation (12 atoms, 245 k-points, 5 steps): 9 s on 4 vCPUs (AMD EPYC).", "revPBE+D3 single point with band energies (12 atoms, 320 k-points, bands at 125 k-points): 14 s on 4 vCPUs (AMD EPYC).", "s-dftd3, D3 dispersion energies at several volumes (12 atoms): 2 s on 4 vCPUs (AMD EPYC).", "Together these used 24 vCPU-minutes."]}}